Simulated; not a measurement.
{"formula": "DySb", "space_group": "Pm-3m", "property": "Bader charges", "method": {"name": "r²SCAN+rVV10, with Bader's analysis of the density", "program": "our DFT code", "known_error": "In our tests on ten compounds of lanthanides with 4f in the core, our DFT code's charge on the lanthanide was 0.03 to 0.08 e higher than VASP's, and no other element's differed by more."}, "notes": ["A Bader charge is not an oxidation state: in a salt it's usually smaller, and in an alloy it also counts how the atoms share the space.", "Our own script averages the atoms' charges, and gives any maximum of the density on a bond between two like atoms of a non-metal or metalloid to those atoms.", "Electrons between the atoms, as in an electride, count as an atom's unless the density has a maximum there.", "The values leave out spin–orbit coupling.", "The remaining notes are on the crystal's structure and ground state.", "Dy is calculated as trivalent, with its 4f electrons held in the core, so their moment and levels are left out. Its PAW file is pslibrary's, regenerated with an added f projector that was set by agreement with VASP.", "The ground state's values with spin–orbit coupling are our DFT code's without it, plus the changes that VASP finds in r²SCAN, since our DFT code can't add it with our PAW files that hold 4f electrons in the core."], "structure": {"cell": {"a": 3.766}, "sites": [["Dy", "1a", 0, 0, 0], ["Sb", "1b", 0.5, 0.5, 0.5]], "relaxed_in": "r²SCAN+rVV10", "starting_structure": "a calculated one from the Open Quantum Materials Database"}, "values": {"mean_charges_e": {"Dy": 1.5, "Sb": -1.5}, "mean_basin_volumes_Å3": {"Dy": 18.6, "Sb": 34.8}}, "ground_state": {"method": "r²SCAN+rVV10", "program": "our DFT code", "energy_above_hull_meV_per_atom": 428, "magnetic_order_without_4f_moments": "none"}, "notes_on_the_results": {"notes": ["The remaining notes are on the crystal's structure and ground state.", "The crystal lies 428 meV per atom above another structure of this formula, a measured one (COD 9008625) in space group Fm-3m."]}, "run_times": {"this_property": ["Our DFT code, r²SCAN+rVV10 single point with Bader charges (2 atoms, 4,000 k-points): 10 s on 4 vCPUs (Intel Xeon)."]}}